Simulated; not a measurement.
{"formula": "TlPuVCl6", "space_group": "P-31c", "property": "relaxed structure and formation energy", "method": {"name": "r²SCAN+U+rVV10 (U = 1 eV on V)", "program": "dft", "known_error": "On oxides and halides with a U in our tests, it missed measured formation enthalpies by 0.03 eV per atom and volumes by 2% on average."}, "notes": ["A learned potential took the relaxation's first steps, and DFT finished it. No distortion of lower symmetry was looked for, except any that an order of spins or orbitals brings, so the crystal may be unstable against one.", "The values with spin–orbit coupling rest on a further run, with no atom moved and the spins started along c. All the others leave it out. With Pa to Cm we haven't tested the coupling's effect on the formation energy against measurement, and it can differ much between functionals and between programs.", "The hull is built from a list of measured and predicted phases of these elements, in the same method. Most of those were relaxed by a learned potential and then loosely by DFT, which in a few left the potential's cell as it was.", "The energies of the metals with a U, and of O₂, F₂ and Cl₂, each have a shift that is fitted to measured formation enthalpies.", "The density takes Pu's mass number as 244.", "Our list of phases has no other structure of this formula, so none was compared.", "A partly filled 5f shell has several states in r²SCAN, and a calculation can end in one that is up to 0.1 eV per atom above the lowest, with another gap and another ranking of the magnetic orders.", "The moments on plutonium are the spins alone, without the orbital moment, which opposes the spin and is usually as large or larger. The real moments on plutonium, and their order, may be quite different, or they may vanish. With five 5f electrons plutonium's real moment is about 1 μB at most, and with six it is zero, so a larger spin here doesn't mean a larger real moment.", "Plutonium has no stable isotope, so this crystal is radioactive.", "Its gap is called direct or indirect in the zone of the magnetic cell, which is twice as large as the crystal's primitive cell and folds its bands. r²SCAN puts the filled 5f levels of plutonium too high and the empty ones too low, so the real gap may be much wider than r²SCAN's, as it was by 1.5 to 2 eV in our tests of three dioxides.", "With spin–orbit coupling a gap in r²SCAN+U+rVV10 is usually too narrow, so it needn't be nearer the real one than the gap without.", "r²SCAN+U+rVV10 can choose the wrong magnetic order, or give one to a crystal that really has none."], "caution": "Some of these results are doubtful; see the notes after them.", "values": {"formation_energy_eV_per_atom": -1.83, "energy_above_hull_meV_per_atom": 66, "band_gap_eV": 1.14, "gap_is_direct": false, "least_direct_gap_eV": 1.16, "density_g_per_cm3": 4.39, "volume_Å3_per_atom": 29.95, "magnetic_order": "antiferromagnetic", "kind_of_order_is_decided_in_this_method": true, "net_moment_μB_per_formula_unit": 0.0, "formation_energy_with_spin_orbit_eV_per_atom": -1.796, "band_gap_with_spin_orbit_eV": 0.98, "dimensions_of_bonding": 3, "is_polar": false, "nearest_neighbours_Å": {"V–Cl": 2.5, "Pu–Cl": 2.73, "Tl–Cl": 3.14}, "neighbours": {"Tl": "6 Cl at 3.14 Å [TlCl₆ octahedron]", "Pu": "6 Cl at 2.73 Å [PuCl₆ octahedron, angles 78 to 95°]", "V": "6 Cl at 2.50 Å [VCl₆ octahedron, angles 87 to 95°]", "Cl": "1 V at 2.50 Å, 1 Pu at 2.73 Å and 1 Tl at 3.14 Å"}, "shortest_distances_of_other_pairs_Å": {"Pu–V": 3.93}, "lowest_mixture_of_other_formulas": [{"formula": "Tl2PuCl5", "space_group": "Pnma", "share_of_atoms": 0.444, "formation_energy_eV_per_atom": -1.834, "structure_is_from": "Alexandria"}, {"formula": "VCl2", "space_group": "P-3m1", "share_of_atoms": 0.333, "formation_energy_eV_per_atom": -1.623, "structure_is_from": "the Materials Project"}, {"formula": "PuCl3", "space_group": "P6_3/m", "share_of_atoms": 0.222, "formation_energy_eV_per_atom": -2.43, "structure_is_from": "the Materials Project"}], "energy_above_that_mixture_meV_per_atom": 66}, "structure": {"cell": {"a": 6.801, "c": 13.46}, "sites": [["Tl", "2b", 0, 0, 0], ["Pu", "2c", "1/3", "2/3", 0.25], ["V", "2d", "2/3", "1/3", 0.25], ["Cl", "12i", 0.0255, 0.3802, 0.641]], "relaxed_in": "r²SCAN+U+rVV10 (U = 1 eV on V)", "before_relaxation": {"source": "a calculated one from the Alexandria database", "space_group": "P-31c", "cell": {"a": 6.783, "c": 14.215}, "sites": [["Tl", "2b", 0, 0, 0], ["Pu", "2c", "1/3", "2/3", 0.25], ["V", "2d", "2/3", "1/3", 0.25], ["Cl", "12i", 0.0318, 0.3804, 0.6472]]}}, "notes_on_the_results": {"notes": ["Through its 6 Cl, Tl shares corners with 6 Pu and 6 V. Through its 6 Cl, Pu shares edges with 3 V, and corners with 6 Tl. Through its 6 Cl, V shares edges with 3 Pu, and corners with 6 Tl.", "The formation energy is relative to hcp Tl, distorted δ-Pu (not its usual form, antiferromagnetic in r²SCAN+rVV10, unlike the real metal), V's fitted energy and Cl₂'s fitted energy.", "In its magnetic order, a distortion strains the crystal by up to 0.7% and shifts atoms by up to 0.03 Å, which is averaged out in the structure that is given.", "Occupations of the d shells' natural orbitals, out of 1 for each spin, with U = 1 eV on V: V, majority 0.99, 0.98, 0.97, 0.16 × 2 and minority 0.13 × 2, 0.03 × 3.", "Its band edges weren't searched for again with spin–orbit coupling, so its gap with that may be too wide."]}, "run_times": {"relaxation_and_ground_state": ["The learned potential PET-OMat, first guess at the structure, which DFT may not use (18 atoms): 11 s on 4 vCPUs (AMD EPYC).", "r²SCAN+U+rVV10 single point, 2 runs (18 atoms, 32 k-points, spin-polarised): 3.1 to 3.3 min each on 4 vCPUs (Intel Xeon).", "r²SCAN+U+rVV10 single point, 20 runs (spin-polarised): from 27 s (18 atoms, 48 k-points, light settings) to 20 min (36 atoms, 24 k-points, light settings) on 16 vCPUs, summing to 61 min.", "r²SCAN+U+rVV10 search for the lowest filling of the orbitals (18 atoms, 9 k-points, spin-polarised, light settings): 20 min on 4 vCPUs (Intel Xeon).", "r²SCAN+U+rVV10 relaxation, 14 runs (spin-polarised): from 67 s (18 atoms, 75 k-points, 2 steps) to 97 min (36 atoms, 54 k-points, 8 steps) on 16 vCPUs, summing to 4.6 h.", "r²SCAN+U+rVV10 single point with band energies, 3 runs (36 atoms, spin-polarised): from 1.8 min (6 k-points, bands at 9 k-points) to 7.2 min (54 k-points, bands at 84 k-points) on 16 vCPUs (Intel Xeon), summing to 16 min.", "r²SCAN+U+rVV10+SOC single point with band energies (36 atoms, 6 k-points, bands at 9 k-points): 26 min on 16 vCPUs (Intel Xeon).", "Together these used 102 vCPU-hours."]}}